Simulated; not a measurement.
{"formula": "Y2Ni4GeP3", "space_group": "P-4m2", "property": "relaxed structure and formation energy", "method": {"name": "r²SCAN", "program": "dft", "known_error": "On compounds other than oxides and halides in our tests, it missed measured formation enthalpies by 0.06 eV per atom and volumes by 1.6% on average. Its competing phases and elements may have used any of our builds. Put on one zero, their energies agreed within 0.13 meV per atom in nine of ten, but about one magnetic run in fifty ended in another state."}, "notes": ["A learned potential took the relaxation's first steps, and DFT finished it. No distortion of lower symmetry was looked for, except any that an order of spins or orbitals brings, so the crystal may be unstable against one.", "The hull is built from a list of measured and predicted phases of these elements, in the same method. Most of those were relaxed by a learned potential and then loosely by DFT, which in a few left the potential's cell as it was.", "In our tests the cohesive energies of 22 transition metals missed by 0.4 eV per atom on average, and a compound carries its elements' errors in proportion.", "The states at the Fermi level are averaged over about 0.1 eV.", "A label such as Ni1 counts that element's sites, in the structure's order.", "Our list of phases has no other structure of this formula, so none was compared."], "structure": {"cell": {"a": 3.925, "c": 9.386}, "sites": [["Y", "2g", 0, 0.5, 0.2438], ["Ni", "1a", 0, 0, 0], ["Ni", "1b", 0.5, 0.5, 0], ["Ni", "2g", 0, 0.5, 0.631], ["Ge", "1c", 0.5, 0.5, 0.5], ["P", "1d", 0, 0, 0.5], ["P", "2g", 0, 0.5, 0.8703]], "relaxed_in": "r²SCAN", "before_relaxation": {"source": "a calculated one from the Alexandria database", "space_group": "P-4m2", "cell": {"a": 3.934, "c": 9.532}, "sites": [["Y", "2g", 0, 0.5, 0.2424], ["Ni", "1a", 0, 0, 0], ["Ni", "1b", 0.5, 0.5, 0], ["Ni", "2g", 0, 0.5, 0.6335], ["Ge", "1c", 0.5, 0.5, 0.5], ["P", "1d", 0, 0, 0.5], ["P", "2g", 0, 0.5, 0.8697]]}}, "values": {"formation_energy_eV_per_atom": -0.984, "energy_above_hull_meV_per_atom": 41, "cohesive_energy_eV_per_atom": 5.07, "band_gap_eV": 0.0, "states_at_fermi_level_per_eV_per_atom": 0.45, "unenhanced_sommerfeld_coefficient_mJ_per_K2_per_mol_of_atoms": 1.06, "density_g_per_cm3": 6.64, "volume_Å3_per_atom": 14.46, "magnetic_order": "none", "dimensions_of_bonding": 3, "is_polar": false, "nearest_neighbours_Å": {"Ni–P": 2.25, "Ni–Ge": 2.32, "Y–P": 2.97}, "neighbours": {"Y": "6 P (4 at 2.97 and 2 at 3.10 Å), 8 Ni at 3.01 Å and 2 Ge at 3.10 Å [YP₆ trigonal prism; 1 more P at 3.51 Å]", "Ni1 and Ni2": "4 P at 2.31 Å, 4 Ni at 2.78 Å and 4 Y at 3.01 Å [NiP₄ tetrahedron, angles 106 to 116°]", "Ni3": "3 P (1 at 2.25 and 2 at 2.32 Å), 2 Ge at 2.32 Å and 4 Y at 3.01 Å", "Ge": "4 Ni at 2.32 Å, 4 P at 2.78 Å and 4 Y at 3.10 Å", "P1": "4 Ni at 2.32 Å, 4 Ge at 2.78 Å and 4 Y at 3.10 Å [distorted PNi₄Ge₄Y₄ cuboctahedron]", "P2": "5 Ni (1 at 2.25 and 4 at 2.31 Å) and 4 Y at 2.97 Å"}, "shortest_distances_of_other_pairs_Å": {"Y–Y": 3.92, "Ge–Ge": 3.92}, "lowest_mixture_of_other_formulas": [{"formula": "Y6Ni20P13", "space_group": "P-6", "share_of_atoms": 0.585, "formation_energy_eV_per_atom": -0.968, "structure_is_from": "the Materials Project"}, {"formula": "YP", "space_group": "Fm-3m", "share_of_atoms": 0.21, "formation_energy_eV_per_atom": -1.872, "structure_is_from": "the Materials Project"}, {"formula": "NiGe", "space_group": "Pnma", "share_of_atoms": 0.18, "formation_energy_eV_per_atom": -0.263, "structure_is_from": "the Materials Project"}, {"formula": "YNi2Ge2", "space_group": "I4/mmm", "share_of_atoms": 0.025, "formation_energy_eV_per_atom": -0.717, "structure_is_from": "the Materials Project"}], "energy_above_that_mixture_meV_per_atom": 41}, "notes_on_the_results": {"notes": ["Through its 6 P, Y shares faces with 2 Y, edges with 2 Y, 9 Ni and 2 Ge, and corners with 8 Y (Y–P–Y 127 to 138°), 10 Ni and 4 Ge. Through their 4 P, Ni1 and Ni2 each share edges with 4 Y and 4 Ni, and corners with 8 Y and 8 Ni (Ni–P–Ni 116 to 122°). Through its 3 P, Ni3 shares edges with 5 Y and 2 Ge, and corners with 2 Y, 10 Ni (Ni–P–Ni 106 to 122°) and 4 Ge. Through its 4 P, Ge shares edges with 4 Y, 4 Ni and 4 Ge, and corners with 8 Y, 8 Ni and 4 Ge (Ge–P–Ge 180°).", "The formation energy is relative to hcp Y (ferromagnetic in r²SCAN, unlike the real metal; the moments lower that metal by about 40 meV per Y atom), ferromagnetic fcc Ni, diamond Ge and black P (measured enthalpies usually start from red P or else from white P, which lies higher).", "No lower state came from starting with parallel or opposed spins."]}, "run_times": {"relaxation_and_ground_state": ["The learned potential PET-OMat, first guess at the structure, which DFT may not use (10 atoms): 7 s on 4 vCPUs (Intel Xeon).", "r²SCAN single point, 10 runs (10 atoms): from 12 s (64 k-points, spin-polarised) to 32 s (256 k-points, spin-polarised, light settings) on 4 vCPUs, summing to 3.9 min.", "r²SCAN single point, 2 runs (20 atoms, 128 k-points, spin-polarised, light settings): 13 to 20 s each on 16 vCPUs (AMD EPYC).", "r²SCAN relaxation (10 atoms, 256 k-points, 6 steps): 68 s on 4 vCPUs (Intel Xeon).", "r²SCAN single point with band energies (10 atoms, 294 k-points, bands at 160 k-points): 10 s on 16 vCPUs (AMD EPYC).", "Together these used 32 vCPU-minutes."]}}